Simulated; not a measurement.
{"formula": "Ba8Au5Ge", "space_group": "I-4", "property": "electric field gradients and quadrupole couplings", "method": {"name": "r²SCAN", "program": "dft", "known_error": "These runs use's own PAW data, which differ from the ground state's."}, "notes": ["The gradients are for atoms at rest. Vzz is the tensor's principal value of largest size. A coupling is the size of eQVzz/h, for the isotope's tabulated quadrupole moment Q (Stone, IAEA, INDC(NDS)-0833, 2021). A site's number counts its element's sites in the structure's order.", "Spin–orbit coupling is left out, which can move the gradients at and beside Au. In our tests it moved some heavy elements' by next to nothing, and Bi's in Bi₂Se₃ by over half."], "caution": "Some of these results are doubtful; see the notes after them.", "values": {"sites": {"Ba1": {"Vzz_1e21_V_per_m2": -7.74, "asymmetry": 0.07, "isotope": "137Ba", "quadrupole_coupling_size_MHz": 44.2, "highest_NQR_line_MHz": 22.1}, "Ba2": {"Vzz_1e21_V_per_m2": -6.41, "asymmetry": 0.3, "isotope": "137Ba", "quadrupole_coupling_size_MHz": 36.6, "highest_NQR_line_MHz": 18.6}, "Au1": {"Vzz_1e21_V_per_m2": -11.6, "asymmetry": 0.0, "Vzz_axis": "along c", "isotope": "197Au", "quadrupole_coupling_size_MHz": 154, "highest_NQR_line_MHz": 76.8}, "Au2": {"Vzz_1e21_V_per_m2": -16.4, "asymmetry": 0.53, "Vzz_axis": "at right angles to c", "isotope": "197Au", "quadrupole_coupling_size_MHz": 217, "highest_NQR_line_MHz": 114}, "Ge": {"Vzz_1e21_V_per_m2": 2.95, "asymmetry": 0.0, "isotope": "73Ge", "quadrupole_coupling_size_MHz": 14.0, "highest_NQR_line_MHz": 2.33}}}, "structure": {"cell": {"a": 10.127, "c": 10.007}, "sites": [["Ba", "8g", 0.0622, 0.1856, 0.3111], ["Ba", "8g", 0.061, 0.3169, 0.9503], ["Au", "2a", 0, 0, 0], ["Au", "8g", 0.113, 0.2525, 0.6283], ["Ge", "2c", 0, 0.5, 0.25]], "relaxed_in": "r²SCAN", "starting_structure": "a calculated one from the Alexandria database"}, "ground_state": {"method": "r²SCAN", "program": "dft", "energy_above_hull_meV_per_atom": 39, "magnetic_order": "none"}, "notes_on_the_results": {"notes": ["By Löwdin's projections in the DFT code, Au1's d orbitals hold 9.71 electrons, and dxy + dx²−y² − (dxz + dyz)/2 − dz² is −0.02, with z along the axis of Vzz; Au2's d orbitals hold 9.72 electrons, and dxy + dx²−y² − (dxz + dyz)/2 − dz² is −0.01, with z along the axis of Vzz. These counts move charge from anions to cations, so they compare only between sites with like neighbours, and to about 0.03 electron. A positive imbalance makes Vzz more positive, but uneven p orbitals, which aren't counted, often outweigh it.", "The gradient at Au1 and Au2 is less sure than the known error says. Those of linear gold(I) were 11 to 38% too small, and those of square-planar gold(III) up to 1.9 mm/s off, most of all where the measured one is near zero.", "At Ba1, Ba2 and Ge, a coarser mesh of k-points may change the gradient by up to a quarter, or by 0.04 × 10²¹ V/m² where it is small."]}, "run_times": {"this_property": ["r²SCAN single point with electric field gradients (14 atoms, 500 k-points): 2.3 min on 4 vCPUs (Intel Xeon).", "r²SCAN single point with electric field gradients on a coarser k-mesh as a check (14 atoms, 192 k-points): 2.5 min on 4 vCPUs (Intel Xeon).", "r²SCAN single point (14 atoms, 192 k-points): 65 s on 16 vCPUs (Intel Xeon).", "Together these used 37 vCPU-minutes."]}}